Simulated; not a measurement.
{"formula": "Pd8Ga2P", "space_group": "C2/m", "property": "electric field gradients and quadrupole couplings", "method": {"name": "r²SCAN", "program": "dft", "known_error": "In our tests on 74 crystals, 83 quadrupole couplings of various elements lay typically 10% from the measured ones, and within 25% four times in five, though small ones can be far off."}, "notes": ["The gradients are for atoms at rest. Vzz is the tensor's principal value of largest size. A coupling is the size of eQVzz/h, for the isotope's tabulated quadrupole moment Q (Stone, IAEA, INDC(NDS)-0833, 2021). A site's number counts its element's sites in the structure's order."], "caution": "Some of these results are doubtful; see the notes after them.", "structure": {"cell": {"a": 15.275, "b": 4.101, "c": 5.444, "beta": 106.76}, "sites": [["Pd", "4i", 0.098, 0, 0.4262], ["Pd", "4i", 0.149, 0, 0.9612], ["Pd", "4i", 0.2861, 0, 0.6983], ["Pd", "4i", 0.4775, 0, 0.2286], ["Ga", "4i", 0.3173, 0, 0.2773], ["P", "2a", 0, 0, 0]], "relaxed_in": "r²SCAN", "starting_structure": "a calculated one from the Alexandria database"}, "values": {"sites": {"Pd1": {"Vzz_1e21_V_per_m2": null}, "Pd2": {"Vzz_1e21_V_per_m2": null}, "Pd3": {"Vzz_1e21_V_per_m2": null}, "Pd4": {"Vzz_1e21_V_per_m2": null}, "Ga": {"Vzz_1e21_V_per_m2": 4.38, "asymmetry": 0.13, "Vzz_axis": "at 58° to its shortest bond (to Pd)", "isotope": "69Ga", "quadrupole_coupling_size_MHz": 18.1, "highest_NQR_line_MHz": 9.09}, "P": {"Vzz_1e21_V_per_m2": -2.3, "asymmetry": 0.9}}}, "ground_state": {"method": "r²SCAN", "program": "dft", "energy_above_hull_meV_per_atom": 24, "magnetic_order": "none"}, "notes_on_the_results": {"notes": ["In 10²¹ V/m², Vzz comes out as −2.9 (asymmetry 0.01) at Pd1, +2.8 (asymmetry 0.65) at Pd2, +1.88 (asymmetry 0.41) at Pd3 and −2.85 (asymmetry 0.80) at Pd4. That isn't given as a value, since it's what is left of large parts that cancel, on which our codes have disagreed.", "By Löwdin's projections, Ga's p orbital along the axis of Vzz holds 0.70 electrons, and the two across it 0.76 each on average. These counts move charge from anions to cations, so they compare only between sites with like neighbours, and to about 0.03 electron. In our tests an imbalance of under 0.2 electron followed the gradient poorly.", "At P, a coarser mesh of k-points may change the gradient by up to a quarter, or by 0.04 × 10²¹ V/m² where it is small.", "Where the asymmetry is near 1, Vzz's sign and axis say little."]}, "run_times": {"this_property": ["r²SCAN single point with electric field gradients, 2 runs (11 atoms): 25 s (576 k-points) and 40 s (1,296 k-points) on 16 vCPUs (Intel Xeon).", "r²SCAN single point (11 atoms, 576 k-points): 35 s on 16 vCPUs (Intel Xeon).", "Together these used 27 vCPU-minutes."]}}